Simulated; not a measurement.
{"formula": "RuIn3", "space_group": "P4_2/mnm", "property": "phonon spectrum", "method": {"name": "harmonic phonons by finite displacements in r²SCAN", "program": "The DFT code for the forces and phonopy 4.13 for the interpolation, with our own scripts for the force constants and sums", "known_error": "In our tests of r²SCAN on insulators without moments, the highest optical frequency at Γ, without any longitudinal shift, was typically 1.3% from the measured one (91 crystals) and the entropy at 298 K 1.2% (62), with nine in ten within about 6 and 4%, but one soft polar mode was 30% too low."}, "notes": ["The force constants are from frozen waves at 6 distinct wavevectors, on a superlattice that is at least 14 Å across.", "The LO–TO splitting is from Born charges and ε∞ found by perturbation theory with r²SCAN.", "The optical frequencies at Γ are without the shift of the longitudinal modes.", "The sums over the modes are given whether or not the crystal survives to each temperature, and leave out anharmonicity and thermal expansion.", "An instability between the calculated wavevectors could be missed, as could a weak one to a uniform strain.", "The Debye temperature is that of a Debye spectrum with the same mean frequency, and can lie far from the usual one, which rests on the sound waves.", "The dispersion's lines are in the reciprocal axes of the conventional cell, and run from Γ up to the wave that doubles the primitive cell. A point with * is interpolated, which is least sure for the lowest branches, and can make a real mode imaginary. At ζ = 0 the longitudinal modes have their shift for that direction.", "The remaining notes are on the crystal's structure and ground state.", "In an intermetallic compound, boride, carbide or silicide of a transition metal, the gap in r²SCAN can be too wide as well as too narrow."], "values": {"has_imaginary_modes": false, "highest_frequency_cm-1": 266, "optical_frequencies_at_gamma_cm-1": [48, 56, 56, 63, 63, 66, 79, 81, 86, 86, 90, 93, 103, 103, 103, 107, 108, 117, 117, 118, 119, 122, 122, 123, 123, 129, 135, 150, 150, 168, 172, 172, 187, 189, 191, 191, 199, 201, 210, 210, 221, 225, 234, 246, 246], "highest_longitudinal_frequency_at_gamma_cm-1": 266, "frequencies_at_zone_boundary_cm-1": {"R": [44, 44, 55, 55, 61, 61, 64, 64, 80, 80, 85, 85, 87, 87, 95, 95, 98, 98, 107, 107, 114, 114, 120, 120, 124, 124, 125, 125, 144, 144, 147, 147, 153, 153, 159, 159, 196, 196, 199, 199, 217, 217, 223, 223, 236, 236, 242, 242], "M": [52, 52, 52, 52, 63, 63, 70, 70, 71, 71, 78, 78, 81, 81, 95, 95, 104, 104, 109, 109, 124, 124, 126, 126, 126, 126, 133, 133, 134, 134, 136, 136, 145, 145, 183, 183, 190, 190, 192, 192, 212, 212, 215, 215, 239, 239, 252, 252], "X": [52, 52, 53, 53, 59, 59, 64, 64, 72, 72, 82, 82, 84, 84, 92, 92, 97, 97, 111, 111, 118, 118, 120, 120, 130, 130, 130, 130, 137, 137, 144, 144, 152, 152, 167, 167, 189, 189, 210, 210, 213, 213, 220, 220, 231, 231, 251, 251], "Z": [52, 52, 54, 54, 57, 57, 64, 64, 67, 67, 74, 74, 91, 91, 102, 102, 105, 105, 106, 106, 116, 116, 122, 122, 123, 123, 136, 136, 138, 138, 145, 145, 150, 150, 170, 170, 190, 190, 196, 196, 211, 211, 228, 228, 237, 237, 246, 246], "A": [54, 54, 59, 59, 59, 59, 62, 62, 76, 76, 76, 76, 87, 87, 95, 95, 102, 102, 111, 111, 114, 114, 114, 114, 122, 122, 122, 122, 123, 123, 155, 155, 162, 162, 190, 190, 192, 192, 192, 192, 209, 209, 213, 213, 239, 239, 244, 244]}, "dispersion_cm-1": {"(ζ, 0, 0)": {"ζ = 0": [0, 0, 0, 48, 56, 56, 63, 63, 66, 79, 81, 86, 87, 90, 93, 103, 103, 103, 107, 108, 117, 118, 118, 119, 122, 123, 123, 124, 129, 135, 150, 153, 168, 172, 181, 187, 189, 191, 191, 199, 201, 211, 218, 221, 225, 234, 246, 266], "ζ = 1/4*": [31, 31, 50, 52, 57, 58, 58, 64, 66, 77, 81, 82, 84, 86, 91, 92, 101, 107, 109, 111, 116, 116, 118, 123, 124, 124, 125, 129, 134, 137, 143, 150, 160, 166, 171, 177, 190, 190, 202, 202, 205, 214, 219, 220, 230, 235, 242, 262], "ζ = 1/2": [52, 52, 53, 53, 59, 59, 64, 64, 72, 72, 82, 82, 84, 84, 92, 92, 97, 97, 111, 111, 118, 118, 120, 120, 130, 130, 130, 130, 137, 137, 144, 144, 152, 152, 167, 167, 189, 189, 210, 210, 213, 213, 220, 220, 231, 231, 251, 251]}, "(ζ, ζ, 0)": {"ζ = 0": [0, 0, 0, 48, 56, 56, 63, 63, 66, 79, 81, 86, 87, 90, 93, 103, 103, 103, 107, 108, 117, 118, 118, 119, 122, 123, 123, 124, 129, 135, 150, 153, 168, 172, 181, 187, 189, 191, 191, 199, 201, 211, 218, 221, 225, 234, 246, 266], "ζ = 1/4*": [38, 41, 56, 57, 57, 60, 60, 67, 70, 72, 79, 82, 83, 83, 92, 97, 98, 100, 108, 115, 118, 118, 119, 123, 123, 125, 128, 131, 134, 141, 145, 150, 150, 154, 172, 186, 189, 190, 191, 204, 207, 209, 217, 226, 230, 242, 243, 258], "ζ = 1/2": [52, 52, 52, 52, 63, 63, 70, 70, 71, 71, 78, 78, 81, 81, 95, 95, 104, 104, 109, 109, 124, 124, 126, 126, 126, 126, 133, 133, 134, 134, 136, 136, 145, 145, 183, 183, 190, 190, 192, 192, 212, 212, 215, 215, 239, 239, 252, 252]}, "(0, 0, ζ)": {"ζ = 0": [0, 0, 0, 48, 56, 56, 63, 63, 66, 79, 86, 86, 90, 92, 93, 103, 103, 103, 107, 108, 117, 117, 118, 122, 122, 123, 123, 124, 129, 135, 150, 150, 168, 172, 172, 187, 189, 191, 191, 199, 201, 211, 211, 225, 234, 246, 246, 251], "ζ = 1/4*": [31, 31, 42, 51, 56, 56, 63, 64, 64, 78, 78, 81, 90, 92, 96, 102, 106, 106, 106, 113, 114, 114, 115, 122, 122, 126, 131, 131, 132, 135, 148, 148, 159, 166, 171, 171, 190, 190, 191, 200, 211, 211, 218, 226, 232, 246, 246, 247], "ζ = 1/2": [52, 52, 54, 54, 57, 57, 64, 64, 67, 67, 74, 74, 91, 91, 102, 102, 105, 105, 106, 106, 116, 116, 122, 122, 123, 123, 136, 136, 138, 138, 145, 145, 150, 150, 170, 170, 190, 190, 196, 196, 211, 211, 228, 228, 237, 237, 246, 246]}}, "density_of_states": {"bin_width_cm-1": 20, "percent_of_modes": [0, 1, 11, 10, 12, 13, 14, 8, 5, 7, 8, 6, 4, 0]}, "mean_frequency_cm-1": 132, "mean_frequency_by_element_cm-1": {"Ru": 183, "In": 115}, "debye_temperature_of_the_mean_frequency_K": 254, "widest_gap_cm-1": 0, "zero_point_energy_meV_per_atom": 24.6, "vibrational_free_energy_meV_per_atom": {"50 K": 24, "100 K": 18, "200 K": -6, "298 K": -42, "600 K": -195, "1000 K": -457}, "vibrational_entropy_J_per_K_mol_atoms": {"50 K": 5.5, "100 K": 15.5, "200 K": 30.0, "298 K": 39.4, "600 K": 56.5, "1000 K": 69.1}, "isochoric_heat_capacity_J_per_K_mol_atoms": {"50 K": 10.2, "100 K": 18.3, "200 K": 22.9, "298 K": 24.0, "600 K": 24.7, "1000 K": 24.9}, "isochoric_specific_heat_at_298_K_J_per_g_K": 0.215, "mean_on_site_force_constant_N_per_m": {"Ru": 216, "In": 108}, "rms_displacement_along_one_axis_at_298_K_Å": {"Ru": 0.064, "In": 0.094}, "rms_displacement_along_one_axis_at_0_K_Å": {"Ru": 0.033, "In": 0.04}, "rms_displacement_by_axis_at_298_K_Å": {"Ru": {"c": 0.068, "perpendicular to c": 0.063}, "In": {"c": 0.098, "perpendicular to c": 0.092}}}, "measured": ["The measured heat capacity is 25 J/(K·mol of atoms), at 300 K, by calorimetry (Bogdanov et al., arXiv:cond-mat/0703563, 2007).", "A measured heat capacity is at constant pressure, and so tends to lie above one at constant volume. It also includes any share of the spins and of the conduction electrons.", "Measured: Debye temperature 258 K (single crystal, calorimetric, specific heat).", "Measured: heat capacity 100 J/(mol K), or 25 J/(K·mol of atoms) (single crystal, 300 K, specific heat).", "Measured: heat capacity 100 J/(mol K) (single crystal, 300 K, specific heat)."], "structure": {"cell": {"a": 7.023, "c": 7.298}, "sites": [["Ru", "4f", 0.1561, 0.1561, 0], ["In", "4c", 0, 0.5, 0], ["In", "8j", 0.3449, 0.3449, 0.2636]], "relaxed_in": "r²SCAN", "starting_structure": "a calculated one from the Materials Project"}, "ground_state": {"method": "r²SCAN", "program": "dft", "energy_above_hull_meV_per_atom": 0, "magnetic_order": "none"}, "notes_on_the_results": {"notes": ["The zone's boundary is listed only where a wave doubles the cell. The softest mode there has 92% of its kinetic energy on In. In moves furthest.", "The spectrum has no gap wider than 6 cm⁻¹."]}, "run_times": {"this_property": ["r²SCAN single point (16 atoms, 6×6×6 k-mesh): 35 s on 4 vCPUs (AMD EPYC).", "r²SCAN single point, 36 runs: from 41 s (16 atoms, 6×6×6 k-mesh) to 2.8 min (32 atoms, 108 k-points) on 16 vCPUs (AMD EPYC), summing to 54 min.", "r²SCAN DFPT permittivity and Born charges with their ground state (16 atoms, 108 k-points, further k-points of its own for the field's response): 41 s on 16 vCPUs (AMD EPYC).", "phonopy, phonon spectrum and thermal properties from given force constants (16 atoms): 3 s on 4 vCPUs (AMD EPYC).", "phonopy, phonon density of states from given force constants (16 atoms): 2 s on 4 vCPUs (AMD EPYC).", "phonopy, phonon dispersion from given force constants (16 atoms): 2 s on 4 vCPUs (AMD EPYC).", "Together these used 15 vCPU-hours."]}}